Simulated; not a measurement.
{"formula": "SrEuGeSe4", "space_group": "Ama2", "property": "band gap", "method": {"name": "HSE06, without phonons or spin–orbit coupling", "program": "our DFT code", "known_error": "In our tests on three rock-salt chalcogenides of divalent europium, HSE06's gap was 1 to 1.5 eV narrower than the measured one, and we have no test on its other compounds."}, "notes": ["Whether the gap is direct is judged in the zone of the magnetic cell, which is twice as large as the crystal's primitive cell and folds its bands.", "With divalent europium this gap depends on the code: VASP's is usually about 0.3 eV narrower than our DFT code's.", "HSE06 with spin–orbit coupling isn't set up here for magnets.", "The remaining notes are on the crystal's structure and ground state.", "r²SCAN can make the volume of a compound of divalent Eu 5% too small.", "r²SCAN puts europium's filled 4f states too high, so the real gap may be much wider than r²SCAN's.", "r²SCAN+rVV10 can choose the wrong magnetic order, or give one to a crystal that really has none."], "caution": "The crystal's structure or ground state is in some doubt; see the notes after the results.", "values": {"band_gap_eV": 1.89, "gap_type": "indirect, but nearly direct", "least_direct_gap_eV": 1.91, "band_gap_with_spin_orbit_eV": null}, "structure": {"cell": {"a": 10.241, "b": 10.491, "c": 7.345}, "sites": [["Sr", "4a", 0, 0, 0], ["Eu", "4b", 0.25, 0.1967, 0.4468], ["Ge", "4b", 0.25, 0.2758, 0.9661], ["Se", "4b", 0.25, 0.0772, 0.8086], ["Se", "4b", 0.25, 0.4359, 0.7387], ["Se", "8c", 0.0595, 0.2823, 0.1486]], "relaxed_in": "r²SCAN+rVV10", "starting_structure": "a calculated one, made by putting other elements into a structure from the Materials Project or the Crystallography Open Database and relaxing it with the learned potential PET-OMat"}, "ground_state": {"method": "r²SCAN+rVV10", "program": "our DFT code", "energy_above_hull_meV_per_atom": 19, "band_gap_eV": 0.15, "magnetic_order": "antiferromagnetic", "kind_of_order_is_decided_in_this_method": false}, "notes_on_the_results": {"notes": ["The remaining notes are on the crystal's structure and ground state.", "The magnetic order is undecided, since the lowest states are too close to rank with confidence."]}, "run_times": {"this_property": ["Our DFT code, HSE06 single point with band energies (28 atoms, 12 k-points, bands at 6 k-points, spin-polarised): 2.5 min on 32 vCPUs (Intel Xeon)."]}}